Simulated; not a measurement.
{"material": "amorphous SiO₂/largely crystalline HfO₂ with an oxide layer of Ge, at 10.9×10¹⁴ cations/cm²", "family": "thinner and thicker dipole layers between amorphous silica and largely crystalline hafnia", "design": {"dopant": "Ge", "codopant": null, "share": 50, "cations": 12}, "added_cations_1e14_per_cm2": {"Ge": 10.88}, "method": "Learned potentials made this structure. NEP89 quenched the two films, and PET-MAD relaxed them, and then, with every mass set to 25 u, melted the middle of the stack at 5000 K, held it at 3200 K for 4.5 ps, cooled it to 1400 K in 9 ps and then to 100 K, and relaxed it. r²SCAN at 500 eV (PAW, Γ point, dipole correction) then relaxed it for up to 12 steps, towards 0.12 eV/Å. Atoms tagged 0 stayed where the potentials put them, and those tagged 2 moved as one body. The undoped stacks' and crystalline oxides' values were calculated beforehand in the DFT code, with the same PAW files. A threshold shift is the vacuum step of a blank, which is the same stack with a layer of HfO₂, less this stack's. The blank's layer has as many cations as this one. What HSE06 adds to the blank is taken from a blank with eight. No cell was tested for whether bonds still join the silica to the hafnia.", "check_against_measurements": "At this dose the method failed its check. With La, Al and Y, mean shifts from the blank were 0.37 V off, where predicting no shift gives 0.29, though the three came out in the measured order. From the stack with no layer, which wasn't the check's zero, they were 0.20 V off. The measured values were interpolated or scaled from other doses, and the other elements and quantities are unchecked at this one. No measured shift was compared for Ge.", "limits": "There is no silicon channel, gate metal or fixed charge, and the layer was put at the interface by hand. The potentials have no explicit long-range electrostatics. PET-MAD's energies favour large dipoles more than r²SCAN's do, so it probably exaggerates differences between layers. The slab's free faces can set its gap. The melt's height is fixed by an assumed volume for each oxide, which the added thickness mostly repeats.", "note": "This is one small glass. Its step scatters from glass to glass by 0.6 to 1.2 V, depending on the layer, so only the mean of many is a prediction. A state's shares are as the DFT code divides it among the atoms, and another division would give other shares.", "zero_of_the_shifts": "The blank only adds HfO₂ to HfO₂, which should shift nothing, yet its vacuum step lies 0.41 ± 0.05 V from that of the stack with no layer, for an unknown cause. So the zero of these shifts is unsure by about that much, and those from the blank were mostly more negative than the measured ones. This layer's mean shift is negative from the blank and positive from the stack with no layer, so the calculation doesn't show which way it moves a threshold.", "threshold_shift_of_all_cells_V": {"mean": -0.323, "standard_error": 0.074, "cells": 127, "mean_from_the_stack_with_no_layer": 0.088}, "r2SCAN": {"vacuum_step_hafnia_less_silica_eV": -0.824, "slab_gap_eV": 3.147, "highest_filled_state_shares": {"Si": 0.0, "O": 0.95, "Hf": 0.05, "Ge": 0.0}, "lowest_empty_state_shares": {"Si": 0.03, "O": 0.58, "Hf": 0.03, "Ge": 0.36}, "threshold_shift_V": -0.629, "largest_force_left_eV_per_angstrom": 0.117, "dopants": {"Ge": {"effective_coordination_number": 3.97, "oxygen_bond_angstrom": 1.758, "share_of_its_oxygens_on_Si": 0.23, "share_of_its_oxygens_on_Hf": 0.43}}, "Si_O_Si_bridges": 44, "oxygens_on_one_Si": 8, "O_O_bonds": 0}, "structure_from_the_learned_potentials": {"cell_angstrom": [10.5, 10.5, 30.0], "elements": "Si O Si O O O O O O Si O O Si O O O Si O O O Si O O O Si O O O O O Si O Si Si Si Si Si Si O O O O O Si Si O O O Si O O Si O Si Si O O Si O Si O O O O Si O O O O O Si O O O O Hf O O O O Hf O O Hf O Hf Hf O O O O O Hf O Hf O Hf O Hf Hf Hf O Hf O Hf O Hf O Hf O O Hf O O Hf O Hf O O O O O O Hf Hf Hf Hf O O O O Hf O O O O O O O O O Hf O O Ge O Ge Ge O Ge O O O O Ge O Ge O O O O Ge O O O O O Ge Ge Ge O O O O Ge Ge O O O O", "tags": "110101100111101110000000111110101111000111001001001010011001101110010001122221121222121211112112111212122211222112112211121112211222222211112212111111111111111111111111111111111111", "positions_angstrom": [[9.779, 3.91, 13.233], [4.117, 1.334, 21.329], [9.562, 9.841, 6.324], [0.39, 8.838, 11.924], [8.583, 8.67, 5.716], [10.237, 3.12, 11.875], [1.788, 1.474, 11.638], [3.155, 3.699, 7.879], [9.185, 4.072, 5.619], [3.176, 5.348, 11.242], [3.545, 0.388, 9.908], [9.52, 0.241, 10.973], [8.015, 8.294, 9.477], [2.905, 9.26, 7.612], [3.358, 8.295, 9.897], [5.732, 3.367, 9.78], [2.776, 9.618, 9.178], [1.441, 1.63, 7.315], [7.373, 2.01, 5.799], [2.531, 6.176, 7.329], [7.741, 3.559, 6.25], [5.068, 5.57, 7.609], [2.299, 7.861, 5.388], [6.284, 1.317, 8.07], [3.148, 0.597, 11.498], [1.166, 2.924, 9.575], [9.607, 8.635, 9.401], [6.583, 8.117, 16.853], [7.258, 0.527, 12.437], [8.574, 0.166, 7.341], [5.776, 7.462, 13.218], [7.752, 3.458, 7.906], [3.534, 8.15, 11.493], [6.877, 2.537, 8.966], [5.988, 4.064, 11.237], [7.903, 0.415, 10.933], [7.122, 0.737, 6.814], [2.515, 6.272, 5.711], [0.587, 4.054, 7.335], [3.045, 9.579, 12.143], [4.723, 5.01, 11.593], [3.225, 5.574, 9.668], [2.121, 0.061, 5.411], [1.067, 1.28, 5.746], [8.11, 6.031, 11.825], [4.037, 5.784, 5.234], [10.129, 0.573, 5.411], [1.249, 9.901, 9.633], [3.575, 5.255, 8.163], [0.416, 9.106, 6.836], [8.429, 3.554, 14.096], [7.108, 8.424, 6.415], [9.453, 5.444, 12.61], [5.492, 5.781, 6.048], [1.964, 9.177, 6.286], [7.294, 9.606, 10.151], [5.096, 7.883, 11.808], [1.657, 3.068, 8.051], [7.347, 8.009, 7.974], [1.191, 2.913, 11.181], [8.09, 7.083, 10.573], [6.373, 9.893, 6.256], [2.77, 6.764, 11.946], [2.155, 4.16, 11.626], [10.452, 9.508, 10.478], [0.985, 2.749, 5.037], [1.237, 5.369, 5.163], [7.704, 1.814, 10.155], [6.233, 7.219, 5.782], [6.572, 4.59, 5.722], [0.334, 4.105, 5.734], [6.0, 8.87, 13.994], [0.569, 8.624, 14.865], [2.413, 8.163, 23.143], [0.65, 3.23, 24.958], [4.162, 7.05, 23.43], [5.908, 5.643, 22.944], [0.622, 1.665, 21.344], [2.633, 9.264, 19.875], [7.666, 0.423, 24.895], [5.957, 0.572, 20.795], [4.158, 3.234, 24.956], [0.657, 0.421, 24.901], [4.156, 1.799, 23.431], [9.267, 4.437, 18.836], [0.662, 7.047, 23.436], [9.442, 5.547, 20.73], [7.654, 3.232, 24.954], [7.687, 6.75, 21.324], [0.673, 6.842, 21.329], [2.3, 6.762, 19.424], [1.159, 8.173, 17.515], [9.405, 4.382, 24.531], [4.12, 2.796, 17.339], [6.176, 5.639, 20.725], [2.401, 0.386, 22.946], [7.502, 3.201, 18.935], [3.79, 4.172, 20.055], [9.485, 0.475, 20.844], [2.404, 4.382, 24.531], [2.19, 0.514, 20.801], [5.906, 2.914, 23.136], [0.773, 8.235, 19.797], [4.155, 5.673, 24.897], [0.652, 1.796, 23.429], [4.168, 8.482, 24.958], [7.807, 8.447, 18.871], [0.482, 9.544, 21.252], [5.907, 4.383, 24.525], [7.662, 8.482, 24.956], [5.913, 8.166, 23.134], [5.776, 6.253, 17.256], [0.597, 4.38, 20.77], [9.405, 5.642, 22.95], [2.262, 5.308, 20.859], [4.113, 5.337, 16.496], [9.415, 9.635, 24.527], [9.416, 8.164, 23.142], [7.69, 4.272, 20.733], [7.784, 3.06, 16.946], [5.247, 9.319, 20.543], [0.667, 8.479, 24.963], [6.793, 5.411, 15.764], [4.141, 7.979, 19.697], [2.395, 6.539, 17.155], [7.658, 1.798, 23.425], [5.915, 9.632, 24.526], [9.487, 7.196, 19.394], [4.255, 6.618, 21.215], [5.91, 0.39, 22.944], [7.653, 5.675, 24.903], [7.662, 7.049, 23.43], [4.159, 0.423, 24.899], [2.403, 2.91, 23.146], [9.411, 0.389, 22.939], [2.398, 5.638, 22.948], [6.77, 10.218, 18.365], [6.214, 4.798, 18.664], [6.175, 7.161, 19.25], [3.601, 3.931, 13.937], [0.656, 5.671, 24.908], [2.414, 9.632, 24.531], [7.703, 1.534, 21.308], [9.404, 2.917, 23.138], [7.307, 10.008, 13.867], [7.421, 4.758, 11.11], [4.005, 2.701, 19.11], [8.045, 4.241, 15.682], [0.478, 3.378, 14.322], [10.41, 9.497, 13.481], [0.289, 2.636, 16.997], [8.141, 9.551, 20.432], [4.102, 7.496, 17.727], [7.146, 6.655, 12.965], [4.732, 2.658, 13.454], [9.556, 5.097, 16.131], [3.655, 5.456, 14.774], [5.203, 1.915, 14.935], [9.058, 8.943, 17.336], [6.124, 3.172, 12.579], [4.766, 6.629, 14.143], [0.026, 9.013, 16.472], [5.713, 2.162, 19.419], [4.547, 10.403, 16.655], [4.222, 1.421, 12.343], [0.093, 0.362, 16.379], [2.612, 1.676, 19.211], [4.028, 1.516, 16.176], [10.362, 4.355, 17.477], [0.78, 1.774, 15.051], [2.461, 1.454, 15.35], [2.159, 6.246, 15.176], [0.409, 0.047, 19.107], [8.978, 1.645, 18.994], [6.25, 9.869, 16.733], [10.303, 1.195, 17.951], [1.414, 4.96, 17.822], [7.265, 0.156, 15.497], [8.737, 9.051, 13.63], [0.136, 0.727, 13.773]]}, "structure_after_r2SCAN": {"cell_angstrom": [10.5, 10.5, 30.0], "elements": "Si O Si O O O O O O Si O O Si O O O Si O O O Si O O O Si O O O O O Si O Si Si Si Si Si Si O O O O O Si Si O O O Si O O Si O Si Si O O Si O Si O O O O Si O O O O O Si O O O O Hf O O O O Hf O O Hf O Hf Hf O O O O O Hf O Hf O Hf O Hf Hf Hf O Hf O Hf O Hf O Hf O O Hf O O Hf O Hf O O O O O O Hf Hf Hf Hf O O O O Hf O O O O O O O O O Hf O O Ge O Ge Ge O Ge O O O O Ge O Ge O O O O Ge O O O O O Ge Ge Ge O O O O Ge Ge O O O O", "tags": "110101100111101110000000111110101111000111001001001010011001101110010001122221121222121211112112111212122211222112112211121112211222222211112212111111111111111111111111111111111111", "positions_angstrom": [[9.926, 3.872, 13.144], [4.515, 1.314, 21.091], [9.562, 9.841, 6.324], [0.482, 8.801, 11.793], [8.583, 8.67, 5.716], [10.315, 3.07, 11.785], [1.94, 1.491, 11.619], [3.155, 3.699, 7.879], [9.185, 4.072, 5.619], [3.241, 5.359, 11.239], [3.632, 0.372, 9.85], [9.586, 0.24, 10.948], [8.078, 8.31, 9.439], [2.905, 9.26, 7.612], [3.367, 8.296, 9.901], [5.762, 3.362, 9.767], [2.816, 9.622, 9.166], [1.441, 1.63, 7.315], [7.373, 2.01, 5.799], [2.531, 6.176, 7.329], [7.741, 3.559, 6.25], [5.068, 5.57, 7.609], [2.299, 7.861, 5.388], [6.284, 1.317, 8.07], [3.282, 0.605, 11.441], [1.225, 2.914, 9.572], [9.65, 8.705, 9.291], [6.904, 8.082, 16.738], [7.348, 0.552, 12.428], [8.574, 0.166, 7.341], [5.926, 7.476, 13.148], [7.752, 3.458, 7.906], [3.612, 8.159, 11.489], [6.899, 2.525, 8.961], [6.072, 4.098, 11.19], [7.971, 0.42, 10.923], [7.122, 0.737, 6.814], [2.515, 6.272, 5.711], [0.587, 4.054, 7.335], [3.159, 9.607, 12.127], [4.791, 5.014, 11.562], [3.247, 5.59, 9.666], [2.121, 0.061, 5.411], [1.067, 1.28, 5.746], [8.245, 6.027, 11.739], [4.037, 5.784, 5.234], [10.129, 0.573, 5.411], [1.3, 9.977, 9.579], [3.575, 5.255, 8.163], [0.416, 9.106, 6.836], [8.604, 3.471, 14.005], [7.108, 8.424, 6.415], [9.568, 5.399, 12.517], [5.492, 5.781, 6.048], [1.964, 9.177, 6.286], [7.356, 9.601, 10.156], [5.183, 7.893, 11.765], [1.657, 3.068, 8.051], [7.347, 8.009, 7.974], [1.299, 2.905, 11.167], [8.261, 7.092, 10.502], [6.373, 9.893, 6.256], [2.863, 6.774, 11.959], [2.219, 4.176, 11.63], [10.507, 9.528, 10.394], [0.985, 2.749, 5.037], [1.237, 5.369, 5.163], [7.756, 1.805, 10.126], [6.233, 7.219, 5.782], [6.572, 4.59, 5.722], [0.334, 4.105, 5.734], [6.147, 8.875, 13.936], [0.729, 8.555, 14.691], [2.813, 8.123, 22.918], [1.05, 3.189, 24.733], [4.562, 7.009, 23.205], [6.308, 5.603, 22.719], [1.025, 1.61, 21.111], [2.96, 9.232, 19.59], [8.066, 0.382, 24.67], [6.355, 0.469, 20.529], [4.558, 3.193, 24.732], [1.056, 0.38, 24.676], [4.556, 1.758, 23.207], [9.609, 4.391, 18.657], [1.062, 7.006, 23.212], [9.83, 5.496, 20.531], [8.054, 3.192, 24.729], [8.066, 6.767, 21.072], [1.051, 6.802, 21.108], [2.663, 6.725, 19.214], [1.435, 8.143, 17.31], [9.804, 4.342, 24.306], [4.43, 2.748, 17.118], [6.543, 5.628, 20.551], [2.8, 0.346, 22.722], [7.845, 3.158, 18.836], [4.099, 4.107, 19.817], [9.868, 0.448, 20.636], [2.804, 4.341, 24.307], [2.601, 0.455, 20.592], [6.306, 2.874, 22.912], [1.135, 8.211, 19.59], [4.554, 5.633, 24.673], [1.052, 1.756, 23.204], [4.568, 8.441, 24.733], [8.157, 8.351, 18.794], [0.865, 9.501, 21.049], [6.307, 4.343, 24.301], [8.062, 8.442, 24.731], [6.312, 8.126, 22.91], [6.063, 6.222, 17.111], [0.965, 4.331, 20.581], [9.805, 5.602, 22.726], [2.631, 5.26, 20.65], [4.386, 5.295, 16.387], [9.815, 9.594, 24.302], [9.816, 8.124, 22.918], [8.059, 4.263, 20.592], [8.069, 3.013, 16.835], [5.466, 9.259, 20.53], [1.067, 8.439, 24.739], [7.062, 5.385, 15.622], [4.479, 7.95, 19.519], [2.699, 6.533, 17.005], [8.057, 1.758, 23.2], [6.315, 9.591, 24.302], [9.849, 7.153, 19.186], [4.609, 6.548, 21.01], [6.309, 0.349, 22.719], [8.053, 5.634, 24.679], [8.062, 7.009, 23.206], [4.559, 0.382, 24.675], [2.803, 2.87, 22.921], [9.81, 0.349, 22.715], [2.798, 5.598, 22.723], [6.947, 10.119, 18.365], [6.57, 4.785, 18.524], [6.466, 7.152, 19.088], [3.807, 3.832, 13.901], [1.056, 5.631, 24.684], [2.813, 9.592, 24.307], [8.069, 1.529, 21.056], [9.804, 2.876, 22.913], [7.451, 10.022, 13.846], [7.484, 4.813, 10.994], [4.35, 2.635, 18.895], [8.286, 4.19, 15.582], [0.674, 3.337, 14.169], [10.548, 9.482, 13.355], [0.595, 2.59, 16.801], [8.463, 9.534, 20.296], [4.418, 7.506, 17.524], [7.301, 6.696, 12.864], [4.939, 2.589, 13.358], [9.816, 5.05, 15.957], [3.887, 5.38, 14.68], [5.416, 1.707, 14.752], [9.325, 8.965, 17.239], [6.299, 3.228, 12.528], [4.98, 6.583, 14.079], [0.257, 8.968, 16.312], [6.058, 2.113, 19.191], [4.767, 10.329, 16.599], [4.424, 1.455, 12.152], [0.35, 0.311, 16.192], [2.986, 1.571, 18.966], [4.245, 1.412, 16.032], [10.675, 4.319, 17.276], [1.007, 1.738, 14.903], [2.694, 1.368, 15.167], [2.39, 6.173, 15.048], [0.719, -0.011, 18.894], [9.301, 1.595, 18.804], [6.47, 9.805, 16.702], [10.604, 1.142, 17.752], [1.708, 4.942, 17.652], [7.478, 0.128, 15.487], [8.87, 9.074, 13.532], [0.329, 0.698, 13.633]]}, "run_times": ["melt and quench of 2 cells with the learned potential PET-MAD, 64 runs (180 atoms): 3,212 to 9,440 s each on 4 vCPUs (AMD EPYC, Intel Xeon).", "r²SCAN relaxation, 128 runs (180 atoms): 86 to 940 s each on 16 vCPUs (AMD EPYC, Intel Xeon).", "HSE06 single point, 4 runs (180 atoms): 495 to 1,134 s each on 16 vCPUs (AMD EPYC)."]}